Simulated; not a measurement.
{"material": "amorphous SiO₂/largely crystalline HfO₂ with an oxide layer of 50% Gd and 50% Sc, at 3.6×10¹⁴ cations/cm²", "family": "thinner and thicker dipole layers between amorphous silica and largely crystalline hafnia", "design": {"dopant": "Gd", "codopant": "Sc", "share": 50, "cations": 4}, "added_cations_1e14_per_cm2": {"Gd": 1.81, "Sc": 1.81}, "method": "Learned potentials made this structure. NEP89 quenched the two films, and PET-MAD relaxed them, and then, with every mass set to 25 u, melted the middle of the stack at 5000 K, held it at 3200 K for 4.5 ps, cooled it to 1400 K in 9 ps and then to 100 K, and relaxed it. r²SCAN in VASP at 420 eV (PAW, Γ point, dipole correction) then relaxed it for up to 12 steps, towards 0.12 eV/Å. Atoms tagged 0 stayed where the potentials put them, and those tagged 2 moved as one body. A threshold shift is the vacuum step of a blank, which is the same stack with a layer of HfO₂, less this stack's. The learned potential is poor for open 4f shells, so it melted Y in place of Gd, and only the DFT relaxation tells the two apart. There Gd is trivalent, with its 4f electrons held in the core, so their levels are left out of the gap. Our DFT code has no PAW file of Eu, Gd or Yb with 4f in the core, so VASP calculated these cells. The undoped ones are our DFT code's. The blank's layer has as many cations as this one. What HSE06 adds to the blank is taken from a blank with eight. No cell was tested for whether bonds still join the silica to the hafnia.", "check_against_measurements": "At this dose the method failed its check. With La, Al and Y, mean shifts from the blank were 0.165 V off, where predicting no shift gives 0.166, though the three came out in the measured order. From the stack with no layer, which wasn't the check's zero, they were 0.05 V off. The measured values were interpolated or scaled from other doses, and the other elements and quantities are unchecked at this one. Measured with Gd alone, in other stacks: about −0.35 V from a cap of unknown dose, though +0.11 V without the gate's silicon overlayer (Caraveo-Frescas et al., Applied Physics Letters, 2012). Measured with Sc alone, in other stacks: −0.05 V for a whole film of its oxide, with fixed charge taken out (Adachi et al., ECS Transactions 11(4), 157, 2007).", "limits": "There is no silicon channel, gate metal or fixed charge, and the layer was put at the interface by hand. The potentials have no explicit long-range electrostatics. PET-MAD's energies favour large dipoles more than r²SCAN's do, so it probably exaggerates differences between layers. The slab's free faces can set its gap. The melt's height is fixed by an assumed volume for each oxide, which the added thickness mostly repeats.", "note": "This is one small glass. Its step scatters from glass to glass by 0.6 to 1.2 V, depending on the layer, so only the mean of many is a prediction. A state's shares are of its weight inside VASP's PAW spheres, and another division would give other shares.", "zero_of_the_shifts": "The blank only adds HfO₂ to HfO₂, which should shift nothing, yet its vacuum step lies 0.21 ± 0.05 V from that of the stack with no layer, for an unknown cause. So the zero of these shifts is unsure by about that much, and those from the blank were mostly more negative than the measured ones. This layer's mean shift is negative from the blank and positive from the stack with no layer, so the calculation doesn't show which way it moves a threshold.", "threshold_shift_of_all_cells_V": {"mean": -0.132, "standard_error": 0.083, "cells": 128, "mean_from_the_stack_with_no_layer": 0.081}, "r2SCAN": {"vacuum_step_hafnia_less_silica_eV": -2.237, "slab_gap_eV": 3.837, "highest_filled_state_shares": {"Si": 0.01, "O": 0.97, "Hf": 0.0, "Gd": 0.0, "Sc": 0.02}, "lowest_empty_state_shares": {"Si": 0.0, "O": 0.14, "Hf": 0.86, "Gd": 0.0, "Sc": 0.0}, "threshold_shift_V": 0.891, "largest_force_left_eV_per_angstrom": 0.072, "dopants": {"Gd": {"effective_coordination_number": 6.1, "oxygen_bond_angstrom": 2.341, "share_of_its_oxygens_on_Si": 0.46, "share_of_its_oxygens_on_Hf": 0.77}, "Sc": {"effective_coordination_number": 5.18, "oxygen_bond_angstrom": 2.086, "share_of_its_oxygens_on_Si": 0.5, "share_of_its_oxygens_on_Hf": 0.58}}, "Si_O_Si_bridges": 40, "oxygens_on_one_Si": 16, "O_O_bonds": 0}, "structure_from_the_learned_potentials": {"cell_angstrom": [10.5, 10.5, 28.0], "elements": "Si O Si O O Si Si O Si O O O O Si O Si O O O O Si O Si O O Si Si Si O O O O Si O O Si O O O Si O O O Si O Si O O O O O O O Si Si O O O O O O O Si Si Si O Si O O Si O O Hf Hf Hf Hf Hf O O O Hf Hf O Hf Hf O O O O O O Hf O O O O O O Hf Hf O Hf O O O O O O Hf O O O Hf O Hf O Hf Hf O O O O O Hf O Hf O O O O O Hf Hf O Hf Hf O O O O O O O O O O Gd O O Gd O O Sc Sc", "tags": "1111001010010000000001011110000101010010101000101011001100011111111100112221222221112211211212121111121211121212221211212212121212211221211121221111111111", "positions_angstrom": [[7.554, 4.927, 9.046], [6.894, 3.1, 12.634], [1.78, 10.118, 15.288], [0.396, 7.435, 12.812], [0.617, 8.298, 5.819], [5.634, 7.336, 8.499], [5.8, 4.261, 12.654], [6.863, 6.361, 8.949], [9.89, 8.353, 11.898], [8.092, 10.269, 7.895], [0.619, 5.64, 5.954], [5.027, 8.091, 9.776], [3.835, 1.949, 5.328], [0.667, 4.243, 6.784], [4.625, 6.351, 7.673], [8.202, 0.136, 6.3], [4.425, 3.103, 7.57], [7.179, 9.641, 5.488], [0.771, 4.534, 8.383], [8.822, 2.155, 8.529], [4.677, 1.736, 8.408], [7.357, 4.014, 10.316], [8.435, 2.931, 7.162], [1.65, 0.558, 10.12], [7.667, 4.491, 15.542], [3.71, 8.532, 10.597], [3.057, 0.924, 10.877], [1.352, 7.004, 6.414], [7.817, 1.752, 6.177], [5.42, 7.312, 5.327], [9.778, 3.491, 6.462], [0.025, 9.064, 10.553], [3.579, 0.453, 5.971], [8.05, 0.88, 10.518], [2.006, 3.444, 6.352], [9.474, 0.181, 13.862], [9.753, 10.49, 5.82], [1.272, 7.04, 8.048], [6.003, 2.985, 16.933], [5.799, 8.831, 5.893], [6.357, 9.675, 16.925], [2.869, 7.014, 5.866], [2.534, 0.999, 14.96], [7.788, 0.97, 8.943], [6.238, 1.427, 8.732], [0.658, 9.84, 6.316], [9.082, 5.514, 9.106], [2.009, 0.063, 5.762], [0.645, 6.222, 10.456], [0.725, 9.852, 7.925], [6.487, 5.505, 13.58], [7.763, 7.237, 15.114], [3.978, 0.544, 7.549], [3.627, 3.347, 6.174], [3.51, 5.687, 11.298], [2.798, 1.794, 12.192], [5.976, 8.555, 7.486], [4.214, 4.76, 5.575], [7.401, 4.099, 7.685], [2.948, 5.512, 9.751], [8.865, 7.175, 11.292], [3.942, 1.805, 9.844], [9.537, 5.876, 10.573], [1.483, 5.816, 9.115], [7.865, 5.754, 14.5], [4.98, 4.993, 11.442], [1.146, 9.638, 9.507], [9.469, 1.685, 13.194], [4.566, 9.791, 5.41], [4.319, 6.324, 6.07], [8.919, 9.246, 17.465], [2.439, 8.645, 9.597], [6.741, 4.444, 21.141], [9.328, 2.691, 22.24], [4.078, 9.693, 22.233], [0.573, 5.426, 12.838], [9.33, 9.69, 22.237], [8.181, 0.944, 22.665], [5.332, 6.192, 20.657], [2.61, 6.193, 20.852], [1.494, 4.444, 21.144], [4.956, 6.186, 18.541], [9.724, 4.566, 11.565], [10.292, 2.629, 18.513], [9.327, 6.19, 22.239], [5.372, 4.447, 22.616], [6.174, 6.095, 17.004], [1.257, 4.432, 19.01], [0.122, 7.946, 22.606], [9.358, 5.316, 14.035], [1.045, 6.155, 16.92], [1.494, 7.944, 21.136], [4.025, 0.886, 18.288], [8.18, 4.444, 22.668], [3.859, 8.144, 18.311], [0.121, 4.439, 22.614], [9.238, 4.322, 18.902], [1.194, 1.032, 19.044], [2.348, 7.791, 16.99], [2.738, 2.723, 13.933], [3.869, 4.286, 18.461], [6.743, 7.939, 21.138], [8.715, 6.431, 17.671], [2.607, 2.696, 20.856], [6.544, 0.942, 18.931], [2.633, 8.71, 15.238], [3.58, 6.12, 16.762], [0.083, 2.686, 20.658], [2.247, 4.461, 17.163], [7.862, 6.19, 20.846], [4.619, 3.676, 13.648], [5.328, 2.702, 20.657], [6.744, 0.944, 21.138], [2.607, 9.694, 20.845], [0.138, 9.876, 18.539], [5.37, 0.945, 22.605], [5.135, 9.788, 18.543], [7.47, 7.836, 17.009], [8.181, 7.937, 22.665], [6.339, 4.509, 19.095], [7.857, 2.695, 20.851], [2.931, 7.947, 22.663], [9.244, 0.85, 18.688], [4.078, 2.695, 22.242], [0.999, 7.928, 18.864], [1.492, 0.943, 21.138], [1.31, 9.794, 16.886], [2.931, 0.942, 22.664], [3.52, 7.292, 11.634], [0.08, 9.695, 20.652], [5.372, 7.944, 22.609], [5.024, 2.578, 18.571], [7.908, 0.61, 17.18], [2.93, 4.447, 22.673], [4.079, 6.194, 22.242], [10.372, 6.016, 18.61], [5.33, 9.689, 20.65], [6.408, 7.875, 18.943], [0.43, 10.177, 14.405], [3.287, 3.519, 15.788], [0.087, 6.189, 20.659], [2.49, 5.003, 12.354], [0.121, 0.939, 22.612], [7.854, 9.691, 20.856], [0.661, 3.183, 16.763], [0.995, 3.752, 14.031], [5.204, 4.537, 15.603], [8.592, 0.491, 15.238], [3.828, 10.008, 11.265], [9.553, 3.117, 15.016], [9.109, 9.482, 12.797], [8.662, 2.574, 17.066], [7.673, 4.404, 17.605], [8.345, 2.614, 11.432]]}, "structure_after_r2SCAN": {"cell_angstrom": [10.5, 10.5, 28.0], "elements": "Si O Si O O Si Si O Si O O O O Si O Si O O O O Si O Si O O Si Si Si O O O O Si O O Si O O O Si O O O Si O Si O O O O O O O Si Si O O O O O O O Si Si Si O Si O O Si O O Hf Hf Hf Hf Hf O O O Hf Hf O Hf Hf O O O O O O Hf O O O O O O Hf Hf O Hf O O O O O O Hf O O O Hf O Hf O Hf Hf O O O O O Hf O Hf O O O O O Hf Hf O Hf Hf O O O O O O O O O O Gd O O Gd O O Sc Sc", "tags": "1111001010010000000001011110000101010010101000101011001100011111111100112221222221112211211212121111121211121212221211212212121212211221211121221111111111", "positions_angstrom": [[7.523, 4.92, 9.043], [6.976, 3.24, 12.747], [1.676, 10.352, 15.297], [0.383, 7.521, 12.799], [0.617, 8.298, 5.819], [5.634, 7.336, 8.499], [5.79, 4.316, 12.64], [6.863, 6.361, 8.949], [9.864, 8.424, 11.885], [8.092, 10.269, 7.895], [0.619, 5.64, 5.954], [5.007, 8.082, 9.776], [3.835, 1.949, 5.328], [0.667, 4.243, 6.784], [4.625, 6.351, 7.673], [8.202, 0.136, 6.3], [4.425, 3.103, 7.57], [7.179, 9.641, 5.488], [0.771, 4.534, 8.383], [8.822, 2.155, 8.529], [4.677, 1.736, 8.408], [7.282, 4.011, 10.312], [8.435, 2.931, 7.162], [1.66, 0.584, 10.1], [7.535, 4.726, 15.507], [3.7, 8.545, 10.605], [3.052, 0.951, 10.876], [1.352, 7.004, 6.414], [7.817, 1.752, 6.177], [5.42, 7.312, 5.327], [9.778, 3.491, 6.462], [0.002, 9.123, 10.543], [3.579, 0.453, 5.971], [8.038, 0.885, 10.523], [2.006, 3.444, 6.352], [9.377, 0.278, 13.82], [9.753, 10.49, 5.82], [1.272, 7.04, 8.048], [5.781, 3.215, 16.866], [5.799, 8.831, 5.893], [6.154, 9.878, 16.869], [2.869, 7.014, 5.866], [2.43, 1.236, 14.974], [7.788, 0.97, 8.943], [6.238, 1.427, 8.732], [0.658, 9.84, 6.316], [9.058, 5.49, 9.109], [2.009, 0.063, 5.762], [0.612, 6.226, 10.464], [0.725, 9.852, 7.925], [6.381, 5.655, 13.509], [7.598, 7.425, 15.076], [3.978, 0.544, 7.549], [3.627, 3.347, 6.174], [3.471, 5.695, 11.309], [2.745, 1.838, 12.18], [5.976, 8.555, 7.486], [4.214, 4.76, 5.575], [7.401, 4.099, 7.685], [2.912, 5.511, 9.772], [8.848, 7.235, 11.27], [3.958, 1.821, 9.856], [9.492, 5.919, 10.561], [1.46, 5.822, 9.119], [7.749, 5.954, 14.433], [4.937, 4.993, 11.42], [1.142, 9.663, 9.501], [9.383, 1.752, 13.107], [4.566, 9.791, 5.41], [4.319, 6.324, 6.07], [8.703, 9.44, 17.414], [2.42, 8.65, 9.617], [6.456, 4.655, 21.071], [9.044, 2.902, 22.169], [3.793, 9.904, 22.162], [0.491, 5.508, 12.82], [9.046, 9.901, 22.167], [7.897, 1.155, 22.595], [5.047, 6.403, 20.586], [2.326, 6.404, 20.782], [1.21, 4.655, 21.073], [4.723, 6.4, 18.478], [9.653, 4.62, 11.576], [10.061, 2.82, 18.437], [9.043, 6.4, 22.169], [5.088, 4.658, 22.546], [5.957, 6.335, 16.96], [1.028, 4.653, 18.955], [-0.163, 8.157, 22.535], [9.243, 5.52, 13.975], [0.827, 6.361, 16.869], [1.21, 8.155, 21.066], [3.819, 1.096, 18.208], [7.896, 4.655, 22.597], [3.634, 8.382, 18.275], [-0.164, 4.65, 22.543], [9.031, 4.522, 18.813], [0.939, 1.239, 18.993], [2.129, 8.007, 16.982], [2.631, 2.904, 13.83], [3.64, 4.451, 18.367], [6.459, 8.15, 21.067], [8.476, 6.673, 17.686], [2.323, 2.907, 20.785], [6.314, 1.149, 18.877], [2.536, 8.946, 15.278], [3.353, 6.347, 16.796], [-0.202, 2.897, 20.587], [2.019, 4.667, 17.1], [7.578, 6.401, 20.775], [4.592, 3.702, 13.609], [5.044, 2.913, 20.586], [6.46, 1.155, 21.067], [2.323, 9.905, 20.774], [-0.096, 10.075, 18.479], [5.086, 1.156, 22.534], [4.919, 10.002, 18.472], [7.253, 8.039, 16.948], [7.897, 8.148, 22.595], [6.09, 4.722, 19.036], [7.572, 2.906, 20.781], [2.646, 8.158, 22.592], [9.02, 1.043, 18.609], [3.794, 2.906, 22.172], [0.768, 8.131, 18.816], [1.207, 1.154, 21.068], [1.121, 10.01, 16.868], [2.646, 1.153, 22.593], [3.499, 7.298, 11.645], [-0.205, 9.906, 20.582], [5.087, 8.155, 22.538], [4.813, 2.78, 18.498], [7.708, 0.791, 17.101], [2.646, 4.658, 22.602], [3.795, 6.405, 22.171], [10.152, 6.221, 18.546], [5.046, 9.9, 20.579], [6.16, 8.094, 18.888], [0.341, 10.362, 14.395], [3.036, 3.864, 15.628], [-0.198, 6.4, 20.588], [2.443, 5.015, 12.388], [-0.163, 1.15, 22.541], [7.569, 9.902, 20.785], [0.455, 3.379, 16.72], [0.818, 3.831, 13.953], [5.014, 4.787, 15.518], [8.465, 0.647, 15.18], [3.816, 10.029, 11.263], [9.317, 3.24, 14.904], [9.061, 9.533, 12.797], [8.433, 2.746, 17.002], [7.461, 4.62, 17.552], [8.323, 2.647, 11.41]]}, "run_times": ["melt and quench of 2 cells with the learned potential PET-MAD, 64 runs (154 atoms): 2,725 to 5,747 s each on 4 vCPUs (AMD EPYC, Intel Xeon).", "r²SCAN relaxation in VASP, 128 runs (154 atoms): 889 to 4,118 s each on 16 vCPUs (AMD EPYC, Intel Xeon).", "HSE06 single point in VASP, 4 runs (154 atoms): 1,072 to 1,148 s each on 16 vCPUs (AMD EPYC, Intel Xeon)."]}